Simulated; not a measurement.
{"formula": "Fe4Rh", "space_group": "I4/m", "property": "electric field gradients and quadrupole couplings", "method": {"name": "r²SCAN", "program": "our DFT code", "known_error": "In our tests on 74 crystals, none a known magnet or with a U, 83 quadrupole couplings lay typically 10% from the measured ones, but small ones can be far off, and in four salts with nearly degenerate d orbitals Fe's Mössbauer splittings were mostly 1.6 to 3 times too large."}, "notes": ["The gradients are for atoms at rest. Vzz is the tensor's principal value of largest size.", "The gradients are those of the magnetic state, whose order, uneven filling of the orbitals or slight distortion can give a site a gradient or an asymmetry that the structure's symmetry forbids. Where it makes a site's atoms differ, the largest is given.", "The remaining notes are on the crystal's structure and ground state.", "r²SCAN puts the magnetic metals Cr, Fe and Co too low in energy beside many of their compounds, so one that has been made can seem unstable, most of all where that element is among its competing phases.", "r²SCAN can give a metal moments that are too large, or that the real one lacks, and can choose the wrong order."], "caution": "Some of these results are doubtful; see the notes after them.", "values": {"sites": {"Fe": {"Vzz_1e21_V_per_m2": 0.74, "asymmetry": 0.03, "Vzz_axis": "at right angles to c"}, "Rh": {"Vzz_1e21_V_per_m2": 1.28, "asymmetry": 0.0}}}, "structure": {"cell": {"a": 6.52, "c": 2.912}, "sites": [["Fe", "8h", 0.1953, 0.3984, 0], ["Rh", "2a", 0, 0, 0]], "relaxed_in": "r²SCAN", "starting_structure": "a calculated one from the Alexandria database"}, "ground_state": {"method": "r²SCAN", "program": "our DFT code", "energy_above_hull_meV_per_atom": 7, "magnetic_order": "ferromagnetic"}, "repeats": [{"of": "a calculation of field gradients", "report": ["Electric field gradients at Fe, by VASP in r²SCAN, for the crystal at rest. Vzz is the tensor's principal value of largest size, in 10²¹ V/m², and η its asymmetry. Every atom is held where it was in our DFT code's calculation of the field gradients.", "Fe: Vzz = +0.85 at right angles to c and η = 0.00.", "Among this site's atoms, Vzz lies along 2 different directions.", "Vzz at other sites: Rh +1.33.", "In our tests in r²SCAN, gradients of under 10²¹ V/m² differed between the two codes by 0.09 × 10²¹ or more at one site in ten.", "The number of sites follows from the structure, which the repeat holds, so it isn't checked."]}], "notes_on_the_results": {"notes": ["Among the atoms of Fe, Vzz lies along 2 different directions.", "By Löwdin's projections, Fe's d orbitals hold 6.70 electrons, and dxy + dx²−y² − (dxz + dyz)/2 − dz² is +0.08, with z along the axis of Vzz. These counts move charge from anions to cations, so they compare only between sites with like neighbours, and to about 0.03 electron. A positive imbalance makes Vzz more positive, but uneven p orbitals, which aren't counted, often outweigh it.", "At Rh, a coarser mesh of k-points may change the gradient by up to a quarter, or by 0.04 × 10²¹ V/m² where it is small.", "The remaining notes are on the crystal's structure and ground state.", "The ground state leaves out spin–orbit coupling, which is strong on Rh, and can change or remove the moments, and with them the order and any gap."]}, "run_times": {"this_property": ["Our DFT code, r²SCAN single point with electric field gradients, 2 runs (5 atoms, spin-polarised): 33 s (3,000 k-points) and 69 s (6,591 k-points) on 16 vCPUs (AMD EPYC).", "Our DFT code, r²SCAN single point (5 atoms, 1,536 k-points, spin-polarised): 74 s on 4 vCPUs (AMD EPYC).", "Together these used 32 vCPU-minutes."]}}